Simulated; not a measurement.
{"formula": "TaCo3B2", "space_group": "Imma", "property": "electric field gradients and quadrupole couplings", "method": {"name": "r²SCAN", "program": "dft", "known_error": "In our tests on 74 crystals, none a known magnet or with a U, 83 quadrupole couplings lay typically 10% from the measured ones, but small ones can be far off, and in four salts with nearly degenerate d orbitals Fe's Mössbauer splittings were mostly 1.6 to 3 times too large."}, "notes": ["The gradients are for atoms at rest. Vzz is the tensor's principal value of largest size. A coupling is the size of eQVzz/h, for the isotope's tabulated quadrupole moment Q (Stone, IAEA, INDC(NDS)-0833, 2021). A site's number counts its element's sites in the structure's order.", "Spin–orbit coupling is left out, which can move the gradients at and beside Ta. In our tests it moved some heavy elements' by next to nothing, and Bi's in Bi₂Se₃ by over half.", "The gradients are those of the magnetic state, whose order, uneven filling of the orbitals or slight distortion can give a site a gradient or an asymmetry that the structure's symmetry forbids. Where it makes a site's atoms differ, the largest is given. An NQR line leaves out the hyperfine field of that order, which would split it.", "The remaining notes are on the crystal's structure and ground state.", "r²SCAN puts the magnetic metals Cr, Fe and Co too low in energy beside many of their compounds, so one that has been made can seem unstable, most of all where that element is among its competing phases.", "r²SCAN can give a metal moments that are too large, or that the real one lacks, and can choose the wrong order."], "caution": "Some of these results are doubtful; see the notes after them.", "values": {"sites": {"Ta": {"Vzz_1e21_V_per_m2": 5.12, "asymmetry": 0.26, "isotope": "181Ta", "quadrupole_coupling_size_MHz": 393, "highest_NQR_line_MHz": 83.6}, "Co1": {"Vzz_1e21_V_per_m2": 3.58, "asymmetry": 0.24, "isotope": "59Co", "quadrupole_coupling_size_MHz": 36.3, "highest_NQR_line_MHz": 7.74}, "Co2": {"Vzz_1e21_V_per_m2": -4.75, "asymmetry": 0.94, "isotope": "59Co", "quadrupole_coupling_size_MHz": 48.2, "highest_NQR_line_MHz": 9.36}, "B": {"Vzz_1e21_V_per_m2": 0.81, "asymmetry": 0.94, "Vzz_axis": "at 33° to its shortest bond (to B)", "isotope": "11B", "quadrupole_coupling_size_MHz": 0.796, "highest_NQR_line_MHz": 0.453}}}, "structure": {"cell": {"a": 5.959, "b": 8.168, "c": 4.747}, "sites": [["Ta", "4e", 0, 0.25, 0.7365], ["Co", "4c", 0.25, 0.25, 0.25], ["Co", "8f", 0.2087, 0, 0], ["B", "8h", 0, 0.0632, 0.3193]], "relaxed_in": "r²SCAN", "starting_structure": "a calculated one, made by putting other elements into a structure from the Materials Project or the Crystallography Open Database and relaxing it with the learned potential PET-OMat"}, "ground_state": {"method": "r²SCAN", "program": "dft", "energy_above_hull_meV_per_atom": 39, "magnetic_order": "antiferromagnetic"}, "notes_on_the_results": {"notes": ["By Löwdin's projections, B's p orbital along the axis of Vzz holds 0.87 electrons, and the two across it 0.98 each on average. These counts move charge from anions to cations, so they compare only between sites with like neighbours, and to about 0.03 electron. In our tests an imbalance of under 0.2 electron followed the gradient poorly.", "At Ta, Co1 and Co2, a coarser mesh of k-points may change the gradient by up to a quarter, or by 0.04 × 10²¹ V/m² where it is small.", "Where the asymmetry is near 1, Vzz's sign and axis say little."]}, "run_times": {"this_property": ["r²SCAN single point with electric field gradients, 2 runs (24 atoms, spin-polarised): 96 s (378 k-points) and 2.8 min (800 k-points) on 16 vCPUs (AMD EPYC).", "r²SCAN single point (24 atoms, 378 k-points, spin-polarised): 1.8 min on 16 vCPUs (AMD EPYC).", "Together these used 99 vCPU-minutes."]}}